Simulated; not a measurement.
{"formula": "NaCeP2Se6", "space_group": "P2_1/c", "property": "relaxed structure and ground state", "method": {"name": "LDA", "program": "dft", "in_general": "The crystal is relaxed with density functional theory in a plane-wave PAW code, using LDA, the local density approximation, with spin. DFT starts from a learned potential's guess (PET-MAD or PET-OMat) where that lies near the starting structure, and from the starting structure too where the guess goes far. A few collinear magnetic orders are tried wherever a moment survives, and the relaxation keeps the starting symmetry unless such an order lowers it. All this is at 0 K, for perfectly ordered crystals, without zero-point energy, spin–orbit coupling, a Hubbard U or long-range dispersion forces.", "caveats": ["The ground state's runs didn't search the filling of the open d or f shell, so a state of lower energy, perhaps with a gap, may have been missed.", "Its PAW files were made for PBE, and in tests two programs' LDA formation energies typically differed by 0.01 eV per atom, and by 0.02 in oxides."]}, "notes": ["Ce's 4f electrons are in the valence. Functionals often place such levels poorly, and we haven't tested LDA on them."], "caution": "Some of these results are doubtful; see the notes after them.", "structure": {"cell": {"a": 11.808, "b": 7.545, "c": 11.41, "beta": 111.72}, "sites": [["Na", "4e", 0.1412, 0.1064, 0.3734], ["Ce", "4e", 0.3415, 0.6069, 0.586], ["P", "4e", 0.1916, 0.6139, 0.2472], ["P", "4e", 0.3209, 0.0997, 0.7485], ["Se", "4e", 0.0856, 0.5001, 0.3487], ["Se", "4e", 0.1092, 0.7052, 0.0517], ["Se", "4e", 0.2022, 0.2058, 0.1214], ["Se", "4e", 0.3112, 0.6723, 0.8519], ["Se", "4e", 0.4095, 0.1994, 0.9421], ["Se", "4e", 0.4538, 0.5338, 0.1831]], "relaxed_in": "LDA", "starting_structure": "a measured one from the Crystallography Open Database", "before_relaxation": {"space_group": "P2_1/c", "cell": {"a": 12.142, "b": 7.698, "c": 11.74, "beta": 111.55}, "sites": [["Na", "4e", 0.1402, 0.1071, 0.3767], ["Ce", "4e", 0.3431, 0.6059, 0.5885], ["P", "4e", 0.1934, 0.6123, 0.249], ["P", "4e", 0.3186, 0.0991, 0.7478], ["Se", "4e", 0.0863, 0.5017, 0.3432], ["Se", "4e", 0.1132, 0.7015, 0.0594], ["Se", "4e", 0.2031, 0.2074, 0.1269], ["Se", "4e", 0.3101, 0.6794, 0.8541], ["Se", "4e", 0.4062, 0.1951, 0.9365], ["Se", "4e", 0.4485, 0.5257, 0.182]]}}, "values": {"volume_Å3_per_atom": 23.61, "density_g_per_cm3": 4.92, "formation_energy_eV_per_atom": -0.712, "band_gap_eV": 0.0, "magnetic_order": "ferromagnetic", "net_spin_moment_μB_per_formula_unit": 1.0, "largest_atomic_spin_moment_μB": 0.93}, "measured": ["Measured at an unlisted temperature: a = 12.142 Å, b = 7.698 Å, c = 11.740 Å and β = 111.55° (Aitken et al., Inorganic Chemistry, 2001; COD 4317421). The relaxed volume is 7.5% smaller. In the measured cell, the relaxed fractional coordinates put every atom within 0.09 Å of its measured place."], "notes_on_the_results": {"notes": ["Relaxed NaCeP₂Se₆: space group P2_1/c, 40 atoms in the primitive cell, 23.61 Å³ per atom, 4.92 g/cm³", "Neighbours: Na has 8 Se at 2.98 to 3.45 Å. Ce has 9 Se at 2.98 to 3.33 Å. P1 and P2 have 3 Se at 2.17 to 2.21 Å and 1 P at 2.22 Å. Se1 and Se3 have 1 P at 2.17 Å, 2 Na at 3.00 to 3.30 Å and 1 Ce at 2.99 to 3.33 Å. Se2 has 1 P at 2.19 Å, 1 Ce at 2.98 Å and 2 Na at 3.22 and 3.45 Å. Se4 and Se5 have 1 P at 2.19 to 2.20 Å, 1 Na at 2.98 to 3.31 Å and 2 Ce at 3.06 to 3.22 Å. Se6 has 1 P at 2.21 Å and 2 Ce at 3.03 and 3.04 Å. The shortest Ce–P distance is 3.61 Å and Na–P 3.65 Å.", "Formation energy: −0.712 eV per atom, from bcc Na (space group Im-3m), fcc Ce (space group Fm-3m), black P (space group Cmce; measured enthalpies usually start from red P or else from white P, which lies higher) and trigonal Se (space group P3_121).", "Magnetism: undecided, since the lowest states are too close to rank with confidence. One has opposed spins and no net moment, and the results here are for another, which is ferromagnetic, with a net moment of 1.00 μB per formula unit (μ₀M = 0.049 T). The pairs that Se bridges at over 140° are Ce–Se–Ce at 6.10 Å (153°). The moments within atomic spheres, whose radii are about 0.4 of each atom's shortest bond and so grow with it, are Ce 0.93 μB.", "This is the lowest state found from 14 collinear starts. On the structure relaxed from parallel spins, rougher runs with fewer k-points give the states these energies in meV per Ce, by the share of Ce–Ce pairs that are opposed: parallel, 0; none at 5.09 Å, none at 5.65 Å, none at 6.10 Å and all at 7.73 Å, +1.3; none at 5.09 Å, half at 5.65 Å, half at 6.10 Å and all at 7.73 Å, +8.2; none at 5.09 Å, half at 5.65 Å, half at 6.10 Å and none at 7.73 Å, +8.6; all at 5.09 Å, none at 5.65 Å, all at 6.10 Å and all at 7.73 Å, +12.6. With the full k-points, and relaxed only where that promised a gain, the best other state lies 1.4 meV per Ce higher. The list leaves out further states, from +13.1 up.", "Band gap (LDA): none, or under 0.05 eV. Its Fermi level lies less than 0.1 eV above a gap of about 1.3 eV, with 4 electrons between them for every 40 atoms. The density of states at the Fermi level, averaged over about 0.1 eV, is 1.43 per eV per atom. Its spin polarisation is 100%, in favour of the majority spin. It is a half-metal: the minority spin has a gap of 1.69 eV, with the Fermi level 1.36 eV above the gap's lower edge."]}, "run_times": {"this_calculation": ["The learned potential PET-MAD, first guess at the structure, which DFT may not use (40 atoms): 13 s on 4 vCPUs (Intel Xeon).", "LDA single point, 14 runs: from 47 s (40 atoms, 36 k-points, light settings) to 17 min (40 atoms, 120 k-points, spin-polarised) on 16 vCPUs, summing to 98 min.", "LDA single point, 6 runs (spin-polarised): from 6.6 min (40 atoms, 36 k-points, light settings) to 35 min (80 atoms, 24 k-points, light settings) on 32 vCPUs, summing to 2.0 h.", "LDA relaxation (40 atoms, 48 k-points, spin-polarised, 10 steps): 14 min on 16 vCPUs (AMD EPYC).", "LDA single point, with its SCF unconverged (80 atoms, 60 k-points, spin-polarised): 28 min on 32 vCPUs (AMD EPYC).", "LDA single point, out of memory (80 atoms, 60 k-points, spin-polarised): 1 s on 32 vCPUs (AMD EPYC).", "LDA single point with band energies, 2 runs (40 atoms, 120 k-points, spin-polarised): 15 min (bands at 108 k-points) and 20 min (bands at 42 k-points) on 16 vCPUs.", "Together these used 119 vCPU-hours."]}}